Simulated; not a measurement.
{"title": "The residual resistivity of Mo3Al (A15) with Mo on sites of Al, 12.0 for each 100 of all its sites, which is 48% of its Al sites", "composition, at.%": {"Al": 13.0, "Mo": 87.0}, "the perfect crystal": "Mo3Al (A15), Pm-3n (223)", "series": ["The residual resistivity of Mo3Al (A15) with Mo on sites of Al", "The residual resistivity of Mo3Al (A15) with defects, about 12 for each 100 of all the crystal's sites", "The residual resistivity of aluminides with the other element on sites of Al, about 12 for each 100 of all the crystal's sites"], "method": "The Kubo–Greenwood formula, summed by our own script on the levels and velocities of plane-wave PAW DFT in VASP 6.6.1, in r²SCAN, PBEsol and LDA, all on structures that PBEsol relaxed at 400 eV on 2×2×2 k-points. Each method has one self-consistent run on each cell, on 8 other inequivalent k-points, at 400 eV, with a Gaussian smearing of 0.1 eV and the PBE PAW datasets Al and Mo. The runs have no spin, and no moments were tried. A periodic cell conducts perfectly by itself, so each one's conductivity, as a mean over directions, was summed with an added scattering rate η of 0.1 to 0.5 eV (a Lorentzian's half width), and fitted to 1/(ρ + aη) + cη. The result is the cells' mean ρ, and the extrapolation is our own. The atoms are at rest, so it leaves out phonons, as well as grain boundaries, surfaces, spin–orbit coupling and localisation beyond the cell.", "structures found by": "Three supercells of different shapes each had 48 Al and 144 Mo sites. In each, 23 random Al atoms were replaced by Mo. Each cell was shaken and relaxed on the learned potential PET-MAD, and PBEsol then relaxed its atoms and its cell. The disorder is frozen in, and wasn't annealed. We didn't calculate whether the crystal would hold so much, or would hold it in this form, so a real film may instead have other defects, clusters or a second phase.", "our tests": "We compared about 680 of our results with about 3 defects for each 100 sites, in PBEsol, with the dilute limit by another method and program, which they needn't match exactly. In hosts with ample carriers, about 530 defects with no spin gave a median of 0.99 times that limit, with four fifths between 0.78 and 1.22 times, and all between 0.3 and 2.5. Another 70 weak scatterers, whose limit is under 5 µΩ·cm, gave 0.8 to 2.3 times, and 34 that were run with spin 0.2 to 1.9. In semimetals and other hosts with few carriers, 46 gave 0.1 to 3.3 times. That leaves out the cases that we call unresolved and ten whose guests lay in another place, and no larger amount was compared. The functionals share these errors, so their spread is no bound on them.", "lab check": "This method narrowly passed its lab check on crystals. r²SCAN (or PBEsol, for three with moments) was off by a factor of 1.32 on average, where our limit for passing is 1.35, against the measured residual resistivities of 21 crystals with 2 to 26% of vacancies or solutes. It gave 0.6 to 1.3 times the measured value, but 3.5 times for one nitride whose perfect crystal is unstable. It put in the right order all ten pairs that differ only in amount, and whose measured values differ by over 20%. None had interstitials or exchanged atoms, and none was of NiAl, TiN, Ru, Mo, Rh or Ir.", "results": {"r²SCAN": {"the residual resistivity, in µΩ·cm": 81.0, "the same from each cell alone, µΩ·cm": [81.7, 81.8, 79.5], "the same from η of 0.2 to 0.6 eV, µΩ·cm": 81.8, "the same for the perfect crystal, which should give zero, µΩ·cm": 5.1, "states at the Fermi level, per eV and atom": 0.57, "the perfect crystal's states there": 0.4}, "PBEsol": {"the residual resistivity, in µΩ·cm": 79.4, "the same from each cell alone, µΩ·cm": [79.5, 80.4, 78.3], "the same from η of 0.2 to 0.6 eV, µΩ·cm": 80.3, "the same for the perfect crystal, which should give zero, µΩ·cm": 6.0, "states at the Fermi level, per eV and atom": 0.62, "the perfect crystal's states there": 0.4}, "LDA": {"the residual resistivity, in µΩ·cm": 78.8, "the same from each cell alone, µΩ·cm": [78.8, 79.7, 77.9], "the same from η of 0.2 to 0.6 eV, µΩ·cm": 79.6, "the same for the perfect crystal, which should give zero, µΩ·cm": 6.0, "states at the Fermi level, per eV and atom": 0.62, "the perfect crystal's states there": 0.4}}, "the methods' range, as % of their mean": 3, "the resistivity over the number of defects for each 100 of all the sites, µΩ·cm": {"r²SCAN": 6.8, "PBEsol": 6.6, "LDA": 6.6}, "the relaxed cells, in PBEsol": {"density, g/cm³": 9.55, "the perfect crystal's density, g/cm³": 8.84, "swelling over the perfect crystal with as many sites, % by volume (unsure by 0.5 points or more)": 2.3, "the largest principal strain of any cell against the perfect crystal, at equal volumes, % (unsure by up to 2 points)": 0.1, "rms move of the atoms from their sites, Å": 0.02, "shortest and typical distance from an atom of the first element to the nearest of the second, Å": {"Al–Al": [4.24, 4.26], "Al–Mo": [2.73, 2.74], "Mo–Mo": [2.44, 2.47]}}, "the first cell": {"vectors, Å": [[-0.001, -9.894, -9.895], [0.004, -9.893, 9.894], [-14.826, 0.003, -0.004]], "atoms, Å": [["Al", -7.41, -12.37, 2.46], ["Al", -9.87, -9.9, -4.93], ["Al", -7.4, -7.43, -2.48], ["Al", -9.89, -9.88, 0.0], ["Al", -9.88, -9.88, 4.93], ["Al", -7.42, -17.3, -2.48], ["Al", -9.88, -4.95, -4.94], ["Al", -9.89, -4.96, 0.01], ["Al", -9.89, -4.94, 4.94], ["Al", -7.43, -12.36, -2.47], ["Al", -4.94, -14.85, 0.0], ["Al", -4.95, -9.88, -4.95], ["Al", -2.49, -7.39, -2.46], ["Al", -2.46, -7.41, 2.45], ["Al", -4.95, -4.96, -4.94], ["Al", -2.48, -2.49, -2.46], ["Al", -4.93, -4.94, -0.01], ["Al", -2.46, -2.48, 2.46], ["Al", -4.94, -9.9, -9.88], ["Al", -14.81, -9.88, 0.0], ["Al", -12.36, -7.4, 2.47], ["Al", -12.33, -7.41, 7.4], ["Al", -0.01, -4.96, 0.01], ["Al", -12.36, -2.48, 2.48], ["Al", -12.33, -12.37, -2.49], ["Mo", -9.87, -14.82, -0.01], ["Mo", -8.65, -14.83, 2.49], ["Mo", -6.17, -14.84, 2.46], ["Mo", -9.87, -12.35, 1.22], ["Mo", -9.87, -12.37, 3.71], ["Mo", -7.44, -11.12, 0.0], ["Mo", -7.4, -13.6, 0.0], ["Mo", -8.65, -9.88, -2.47], ["Mo", -6.18, -9.89, -2.47], ["Mo", -9.87, -7.42, -3.71], ["Mo", -9.86, -7.42, -1.23], ["Mo", -7.41, -6.17, -4.92], ["Mo", -7.41, -8.66, -4.94], ["Mo", -7.41, -7.44, 2.47], ["Mo", -8.65, -9.9, 2.46], ["Mo", -6.16, -9.91, 2.46], ["Mo", -9.91, -7.41, 1.23], ["Mo", -9.89, -7.42, 3.7], ["Mo", -7.41, -6.18, -0.01], ["Mo", -7.43, -8.66, -0.01], ["Mo", -8.64, -9.89, 7.4], ["Mo", -6.18, -9.89, 7.44], ["Mo", -9.87, -7.41, 6.17], ["Mo", -9.87, -17.3, -1.23], ["Mo", -7.42, -6.17, 4.94], ["Mo", -7.42, -8.66, 4.95], ["Mo", -7.4, -12.37, 7.4], ["Mo", -8.65, -4.96, -2.48], ["Mo", -6.17, -4.96, -2.47], ["Mo", -9.87, -12.36, 6.19], ["Mo", -9.87, -2.49, -1.25], ["Mo", -7.42, -11.12, 4.93], ["Mo", -7.4, -13.61, 4.93], ["Mo", -7.41, -12.36, -7.41], ["Mo", -8.63, -4.96, 2.48], ["Mo", -6.19, -4.95, 2.46], ["Mo", -9.89, -2.49, 1.23], ["Mo", -9.89, -12.36, -6.19], ["Mo", -7.39, -1.26, 0.01], ["Mo", -7.41, -3.7, 0.01], ["Mo", -8.64, -14.83, -2.5], ["Mo", -6.18, -14.83, -2.46], ["Mo", -9.87, -12.37, -3.72], ["Mo", -9.89, -12.36, -1.24], ["Mo", -7.4, -11.12, -4.95], ["Mo", -7.43, -13.6, -4.95], ["Mo", -9.87, -0.01, 0.0], ["Mo", -7.41, -17.29, 2.48], ["Mo", -8.64, -9.89, -7.4], ["Mo", -6.19, -9.88, -7.42], ["Mo", -9.87, -17.31, 1.23], ["Mo", -9.88, -7.42, -6.18], ["Mo", -7.4, -16.08, -0.01], ["Mo", -7.41, -18.56, -0.02], ["Mo", -2.48, -12.37, 2.49], ["Mo", -3.7, -14.85, 2.48], ["Mo", -1.23, -14.84, 2.48], ["Mo", -4.95, -12.36, 1.22], ["Mo", -4.96, -12.37, 3.71], ["Mo", -2.46, -11.13, 0.0], ["Mo", -2.49, -13.59, 0.0], ["Mo", -3.71, -9.87, -2.49], ["Mo", -1.24, -9.87, -2.45], ["Mo", -4.95, -7.43, -3.72], ["Mo", -4.96, -7.41, -1.23], ["Mo", -2.48, -6.19, -4.93], ["Mo", -2.48, -8.65, -4.93], ["Mo", -4.94, -9.89, -0.02], ["Mo", -3.72, -9.87, 2.47], ["Mo", -1.23, -9.89, 2.46], ["Mo", -4.94, -7.4, 1.23], ["Mo", -4.94, -7.42, 3.72], ["Mo", -2.48, -6.18, 0.0], ["Mo", -2.47, -8.65, -0.01], ["Mo", -4.94, -9.91, 4.96], ["Mo", -2.47, -7.44, 7.41], ["Mo", -3.7, -9.92, 7.44], ["Mo", -1.23, -9.92, 7.41], ["Mo", -4.96, -7.42, 6.17], ["Mo", -4.95, -17.32, -1.24], ["Mo", -2.47, -6.17, 4.92], ["Mo", -2.46, -8.66, 4.93], ["Mo", -3.72, -4.94, -2.47], ["Mo", -1.23, -4.95, -2.45], ["Mo", -4.93, -12.38, 6.18], ["Mo", -4.95, -2.48, -1.23], ["Mo", -2.46, -11.13, 4.96], ["Mo", -2.49, -13.61, 4.95], ["Mo", -3.72, -4.95, 2.47], ["Mo", -1.24, -4.95, 2.46], ["Mo", -4.94, -2.49, 1.24], ["Mo", -4.93, -12.35, -6.18], ["Mo", -2.48, -1.25, 0.01], ["Mo", -2.47, -3.71, 0.01], ["Mo", -4.95, -14.83, -4.94], ["Mo", -2.47, -12.35, -2.49], ["Mo", -3.69, -14.84, -2.48], ["Mo", -1.25, -14.83, -2.5], ["Mo", -4.97, -12.35, -3.71], ["Mo", -4.96, -12.37, -1.25], ["Mo", -2.48, -11.13, -4.97], ["Mo", -2.47, -13.61, -4.97], ["Mo", -2.47, -7.44, -7.41], ["Mo", -3.71, -9.91, -7.42], ["Mo", -1.22, -9.91, -7.41], ["Mo", -4.93, -17.31, 1.24], ["Mo", -4.96, -7.42, -6.19], ["Mo", -2.47, -16.08, 0.0], ["Mo", -2.48, -18.54, 0.0], ["Mo", -0.01, -14.83, 0.0], ["Mo", -12.34, -12.36, 2.45], ["Mo", -13.59, -14.84, 2.46], ["Mo", -11.12, -14.85, 2.48], ["Mo", 0.0, -12.35, 1.24], ["Mo", -14.81, -12.37, 3.69], ["Mo", -12.34, -11.12, -0.03], ["Mo", -12.34, -13.61, -0.02], ["Mo", 0.0, -9.89, -4.93], ["Mo", -12.35, -7.43, -2.46], ["Mo", -13.58, -9.9, -2.46], ["Mo", -11.11, -9.9, -2.48], ["Mo", -0.02, -7.42, -3.7], ["Mo", -0.01, -7.42, -1.23], ["Mo", -12.35, -6.19, -4.94], ["Mo", -12.34, -8.64, -4.94], ["Mo", -13.58, -9.87, 2.46], ["Mo", -11.12, -9.87, 2.47], ["Mo", -14.81, -7.41, 1.23], ["Mo", 0.0, -7.41, 3.71], ["Mo", -12.35, -6.18, 0.0], ["Mo", -12.35, -8.65, 0.01], ["Mo", -14.81, -9.89, 4.93], ["Mo", -13.59, -9.88, 7.42], ["Mo", -11.11, -9.89, 7.4], ["Mo", -14.81, -7.41, 6.18], ["Mo", -14.81, -17.31, -1.24], ["Mo", -12.34, -6.18, 4.93], ["Mo", -12.35, -8.65, 4.93], ["Mo", -14.83, -4.94, -4.93], ["Mo", -12.37, -2.46, -2.46], ["Mo", -13.58, -4.96, -2.45], ["Mo", -11.12, -4.94, -2.47], ["Mo", -0.01, -12.37, 6.18], ["Mo", -0.01, -2.5, -1.23], ["Mo", -12.34, -11.15, 4.94], ["Mo", -12.34, -13.6, 4.95], ["Mo", -13.59, -4.94, 2.46], ["Mo", -11.11, -4.95, 2.49], ["Mo", -14.82, -2.5, 1.23], ["Mo", -0.01, -12.37, -6.18], ["Mo", -12.36, -1.23, 0.02], ["Mo", -12.36, -3.71, 0.0], ["Mo", -14.8, -4.94, 4.93], ["Mo", -13.59, -14.83, -2.48], ["Mo", -11.11, -14.83, -2.51], ["Mo", -14.81, -12.36, -3.72], ["Mo", -14.81, -12.35, -1.25], ["Mo", -12.35, -11.12, -4.95], ["Mo", -12.35, -13.6, -4.96], ["Mo", -0.02, -0.01, 0.0], ["Mo", -12.35, -17.32, 2.46], ["Mo", -13.6, -9.9, -7.42], ["Mo", -11.11, -9.91, -7.4], ["Mo", 0.0, -17.32, 1.24], ["Mo", -14.82, -7.42, -6.19], ["Mo", -12.34, -16.06, -0.02], ["Mo", -12.35, -18.56, -0.02]]}, "run_times": ["relaxations with the learned potential PET-MAD, and not DFT, 4 runs (192 atoms): 22 to 695 s each on 4 vCPUs (AMD EPYC, Intel Xeon).", "PBEsol relaxation, in VASP, 4 runs (192 atoms): 812 to 1,851 s each on 32 vCPUs (AMD EPYC).", "r²SCAN single point with optical matrix elements, in VASP, 6 runs (192 atoms): 1,149 to 3,448 s each on 32 vCPUs (AMD EPYC, Intel Xeon).", "PBEsol single point with optical matrix elements, in VASP, 6 runs (192 atoms): 1,198 to 2,656 s each on 32 vCPUs (AMD EPYC, Intel Xeon).", "LDA single point with optical matrix elements, in VASP, 6 runs (192 atoms): 914 to 5,466 s each on 32 vCPUs (AMD EPYC, Intel Xeon)."]}